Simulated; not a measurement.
{"formula": "C6H4BrClO", "space_group": "P2_1/c", "property": "refractive index and optical absorption", "method": {"name": "r²SCAN+rVV10 by independent particles, moved to HSE06's gap, without excitons, local fields, phonons or spin–orbit coupling", "program": "dft", "known_error": "In our tests on three crystals of molecules or rare-gas atoms the refractive index was 6 to 9% too high, partly because their relaxed cells are denser than the measured ones."}, "notes": ["Local fields, which are strong in a molecule or a molecular ion, would lower the index most along its bonds, and can halve the birefringence, though they hardly changed a carbonate's.", "The onsets rest on HSE06's gap, which is too narrow in such crystals, and leave out excitons, which lower a real edge and so take back much of that error, or reverse it. In our two tests, that gap lay 0.3 and 0.4 eV above the measured edge of absorption.", "The remaining notes are on the crystal's structure and ground state.", "In a crystal of molecules, the gap in r²SCAN+rVV10 was typically 35 to 45% narrower than by G₀W₀ in our tests."], "values": {"refractive_index_at_long_wavelengths": 1.81, "electronic_permittivity": 3.29, "refractive_index_at_589_nm": 1.86, "refractive_index_at_589_nm_by_polarisation": {"along b": 1.67, "at 41° from a": 1.84, "at 22° from c": 2.05}, "birefringence_at_long_wavelengths": 0.339, "birefringence_at_589_nm": 0.377, "abbe_number": 23, "onset_of_direct_absorption_at_1_per_μm_eV": 4.48, "onset_above_band_gap_eV": 0.0, "onset_of_direct_absorption_at_10_per_μm_eV": 4.71, "direct_absorption_at_589_nm_per_μm": 0, "efficiency_of_an_ideal_solar_cell_0.5_μm_thick_by_direct_absorption_percent": 0.0}, "structure": {"cell": {"a": 11.375, "b": 3.997, "c": 15.197, "beta": 108.66}, "sites": [["C", "4e", 0.1363, 0.105, 0.1339], ["C", "4e", 0.1617, 0.5149, 0.7239], ["C", "4e", 0.2215, 0.0504, 0.0873], ["C", "4e", 0.2706, 0.6882, 0.7678], ["C", "4e", 0.3313, 0.6234, 0.6302], ["C", "4e", 0.3545, 0.7419, 0.7203], ["H", "4e", 0.0208, 0.2163, 0.2454], ["H", "4e", 0.0511, 0.24, 0.1002], ["H", "4e", 0.2895, 0.722, 0.3383], ["H", "4e", 0.4394, 0.6223, 0.2534], ["O", "4e", 0.0791, 0.0304, 0.2719], ["Br", "4e", 0.1829, 0.2169, 0.965], ["Cl", "4e", 0.4399, 0.6946, 0.5748]], "relaxed_in": "r²SCAN+rVV10", "starting_structure": "a measured one from the Crystallography Open Database"}, "ground_state": {"method": "r²SCAN+rVV10", "program": "dft", "energy_above_hull_meV_per_atom": 246, "magnetic_order": "none"}, "notes_on_the_results": {"notes": ["Every transition is moved up by 0.81 eV, which makes the least direct gap 4.47 eV, as in HSE06. That is also its band gap.", "The transition across r²SCAN+rVV10's least direct gap, at Γ, is weak: its Kane energy 2|p|²/m is 0.62 eV, as a mean over polarisations. The first transition at that point whose mean Kane energy is 1 eV or more lies 0.36 eV higher.", "Some polarisation reaches 1 per μm at 4.47 eV, and at 4.67 eV all of them do, a spread of 0.20 eV. The first polarisation lies nearly perpendicular to the ab plane and the last at 7° from a, 88° apart.", "Up to 11 eV, the mean ε₂, smoothed by 0.1 eV, has a peak of 6.3 at 5.6 eV."]}, "run_times": {"this_property": ["HSE06 single point with band energies (52 atoms, 15 k-points, bands at 7 k-points): 34 s on 32 vCPUs (Intel Xeon).", "r²SCAN+rVV10 single point with independent-particle optics (52 atoms, 30 k-points, 241 bands, k·p interpolation between the k-points): 70 s on 16 vCPUs (Intel Xeon).", "r²SCAN+rVV10 single point with independent-particle optics (52 atoms, 30 k-points, 1 k-point for the optics, 86 empty bands): 37 s on 16 vCPUs (Intel Xeon).", "Together these used 47 vCPU-minutes."]}}